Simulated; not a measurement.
{"formula": "LaTe2", "space_group": "Immm", "property": "effective masses", "method": {"name": "r²SCAN+rVV10 without spin–orbit coupling or phonons, as the bare bands' conductivity masses, averaged over each edge's carriers at 300 K", "program": "The DFT code and BoltzTraP2 26.3.1"}, "notes": ["A carrier's mass is the harmonic mean over directions.", "The distance to the next band is the least at one k-point, among the states within 0.1 eV of the edge.", "Spin–orbit coupling on its heavy atoms can change the masses markedly.", "Coordinates of k are in the reciprocal axes of the conventional cell.", "The remaining notes are on the crystal's structure and ground state.", "The ground state's two gaps alone don't show whether spin–orbit coupling has inverted the bands."], "caution": "Some of these results are doubtful; see the notes after them.", "structure": {"cell": {"a": 4.55, "b": 6.313, "c": 14.764}, "sites": [["La", "4i", 0, 0, 0.3517], ["Te", "4g", 0, 0.2805, 0], ["Te", "4j", 0.5, 0, 0.2028]], "relaxed_in": "r²SCAN+rVV10", "starting_structure": "a calculated one from the Alexandria database"}, "values": {"electron_mass_mₑ": 0.29, "electron_masses_by_direction_mₑ": {"along b": 0.098, "along c": 8.2, "along a": 24}, "electron_density_of_states_mass_mₑ": 3.4, "effective_density_of_conduction_states_at_300_K_per_cm3": 1.6e+20, "conduction_bottom_at": "near k = (0, 0.49, 0)", "distance_to_the_next_conduction_band_eV": 0.88, "hole_mass_mₑ": 0.47, "hole_masses_by_direction_mₑ": {"along b": 0.21, "along a": 0.67, "along c": 5.1}, "hole_density_of_states_mass_mₑ": 0.84, "effective_density_of_valence_states_at_300_K_per_cm3": 1.9e+19, "valence_top_at": "zone-boundary point k = (0, 0, 1)", "distance_to_the_next_valence_band_eV": 0.06}, "ground_state": {"method": "r²SCAN+rVV10", "program": "dft", "energy_above_hull_meV_per_atom": 80, "magnetic_order": "none"}, "notes_on_the_results": {"notes": ["With spin–orbit coupling the valence top is at Γ, so the holes' masses may differ from these.", "The gap of these bands, 0.14 eV, is well under HSE06's with spin–orbit coupling, 0.34, so a light band's mass is probably too light.", "The remaining notes are on the crystal's structure and ground state.", "The crystal's relaxation began in space group C2/m with 6 atoms in the primitive cell, and ended within 0.03 Å of the higher symmetry of space group Immm.", "The crystal lies 80 meV per atom above another structure of this formula, one from the Materials Project in space group P4bm.", "In r²SCAN+rVV10, a gap as narrow as this crystal's is often half the real one, or less."], "on_the_method": {"known_error": "These bands' gap is far from HSE06's, which our tests don't cover, and a light band's mass can then be off by a factor of two or more."}}, "run_times": {"this_property": ["r²SCAN+rVV10 single point with band energies, 2 runs (6 atoms, 135 k-points): 17 s (bands at 1 k-point) and 28 s (bands at 70 k-points) on 4 vCPUs (Intel Xeon).", "r²SCAN+rVV10 single point with band energies, 4 runs (6 atoms, 135 k-points): from 9 s (bands at 320 k-points) to 13 s (bands at 276 k-points) on 16 vCPUs (Intel Xeon), summing to 44 s.", "BoltzTraP2, band interpolation and Boltzmann transport (6 atoms, 4 bands, 576 irreducible k-points): 5 s on 4 vCPUs (AMD EPYC).", "Together these used 15 vCPU-minutes."]}}